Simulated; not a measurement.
{"formula": "Zr3FeGe3", "space_group": "C2/m", "property": "Bader charges", "method": {"name": "r²SCAN, with Bader's analysis of the density", "program": "our DFT code", "known_error": "In our tests on over 100 crystals, our DFT code's and VASP's mean charges of an element differed by 0.01 e in the median, and by about 0.3 e at most, in perchlorates, where our DFT code's match a calculation with all the electrons."}, "notes": ["Sites are numbered by element in the order of the structure's list, and are given only where an element's atoms differ by 0.05 e or more.", "A Bader charge is not an oxidation state: in a salt it's usually smaller, and in an alloy it also counts how the atoms share the space.", "Our own script averages the atoms' charges, and gives any maximum of the density on a bond between two like atoms of a non-metal or metalloid to those atoms.", "Electrons between the atoms, as in an electride, count as an atom's unless the density has a maximum there.", "The remaining notes are on the crystal's structure and ground state.", "r²SCAN puts the magnetic metals Cr, Fe and Co too low in energy beside many of their compounds, so one that has been made can seem unstable, most of all where that element is among its competing phases.", "A non-collinear magnetic order, of which none was calculated, may be lower.", "r²SCAN can give a metal moments that are too large, or that the real one lacks, and can choose the wrong order."], "caution": "The crystal's structure or ground state is in some doubt; see the notes after the results.", "values": {"mean_charges_e": {"Zr": 1.38, "Fe": -0.25, "Ge": -1.3}, "charges_of_unlike_sites_e": {"Zr1": 1.44, "Zr2": 1.35, "Zr3": 1.35, "Ge1": -1.05, "Ge2": -1.39, "Ge3": -1.45}, "mean_basin_volumes_Å3": {"Zr": 15.6, "Fe": 13.9, "Ge": 21.2}}, "structure": {"cell": {"a": 10.155, "b": 3.925, "c": 13.271, "beta": 110.31}, "sites": [["Zr", "4i", 0.0265, 0, 0.3799], ["Zr", "4i", 0.1037, 0, 0.9199], ["Zr", "4i", 0.2431, 0, 0.2262], ["Fe", "4i", 0.2689, 0, 0.5945], ["Ge", "4i", 0.3647, 0, 0.4489], ["Ge", "4i", 0.3765, 0, 0.9257], ["Ge", "4i", 0.4699, 0, 0.7646]], "relaxed_in": "r²SCAN", "starting_structure": "a guess, made by putting other elements into a known structure and scaling its cell"}, "ground_state": {"method": "r²SCAN", "program": "our DFT code", "energy_above_hull_meV_per_atom": 27, "magnetic_order": "antiferromagnetic"}, "notes_on_the_results": {"notes": ["The remaining notes are on the crystal's structure and ground state.", "Against the structure on which the magnetic orders were first compared, the lowest one's relaxation strains the crystal by up to 1.5% and shifts atoms by up to 0.06 Å."]}, "run_times": {"this_property": ["Our DFT code, r²SCAN single point with Bader charges (28 atoms, 240 k-points, spin-polarised): 6.3 min on 16 vCPUs (AMD EPYC)."]}}